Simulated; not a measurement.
{"formula": "Na4Pd(PO4)2", "space_group": "C2/m", "property": "electric field gradients and quadrupole couplings", "method": {"name": "r²SCAN", "program": "dft", "known_error": "In our tests on 74 crystals, 83 quadrupole couplings of various elements lay typically 10% from the measured ones, and within 25% four times in five, though small ones can be far off."}, "notes": ["The gradients are for atoms at rest. Vzz is the tensor's principal value of largest size. A coupling is the size of eQVzz/h, for the isotope's tabulated quadrupole moment Q (Stone, IAEA, INDC(NDS)-0833, 2021). A site's number counts its element's sites in the structure's order.", "The remaining notes are on the crystal's structure and ground state.", "In our tests on compounds of Rh, Ir, Pd, Pt or Au with oxygen or a halogen, the gap in r²SCAN was typically 30 to 50% narrower than HSE06's, which may itself be too wide."], "structure": {"cell": {"a": 8.701, "b": 7.01, "c": 6.359, "beta": 93.89}, "sites": [["Na", "4g", 0, 0.2492, 0], ["Na", "4i", 0.3428, 0, 0.3577], ["Pd", "2c", 0, 0, 0.5], ["P", "4i", 0.2292, 0, 0.8015], ["O", "4i", 0.1994, 0, 0.0338], ["O", "4i", 0.3993, 0, 0.7613], ["O", "8j", 0.1411, 0.1714, 0.6859]], "relaxed_in": "r²SCAN", "starting_structure": "a calculated one from the Open Quantum Materials Database"}, "values": {"sites": {"Na1": {"Vzz_1e21_V_per_m2": 0.48, "asymmetry": 0.04, "Vzz_axis": "at 68° to its shortest bond (to O)", "isotope": "23Na", "quadrupole_coupling_size_MHz": 1.2, "highest_NQR_line_MHz": 0.603}, "Na2": {"Vzz_1e21_V_per_m2": 1.14, "asymmetry": 0.79, "Vzz_axis": "towards a neighbouring O", "isotope": "23Na", "quadrupole_coupling_size_MHz": 2.87, "highest_NQR_line_MHz": 1.58}, "Pd": {"Vzz_1e21_V_per_m2": null}, "P": {"Vzz_1e21_V_per_m2": 3.48, "asymmetry": 0.69}, "O1": {"Vzz_1e21_V_per_m2": 7.37, "asymmetry": 0.25, "isotope": "17O", "quadrupole_coupling_size_MHz": 4.56, "highest_NQR_line_MHz": 1.35}, "O2": {"Vzz_1e21_V_per_m2": 7.63, "asymmetry": 0.14, "isotope": "17O", "quadrupole_coupling_size_MHz": 4.72, "highest_NQR_line_MHz": 1.41}, "O3": {"Vzz_1e21_V_per_m2": -9.39, "asymmetry": 0.63, "isotope": "17O", "quadrupole_coupling_size_MHz": 5.81, "highest_NQR_line_MHz": 1.63}}}, "ground_state": {"method": "r²SCAN", "program": "dft", "energy_above_hull_meV_per_atom": 30, "magnetic_order": "none"}, "notes_on_the_results": {"notes": ["In 10²¹ V/m², Vzz comes out as −18.4 (asymmetry 0.48) at Pd. That isn't given as a value, since it's what is left of large parts that cancel, on which our codes have disagreed.", "The remaining notes are on the crystal's structure and ground state.", "The crystal's relaxation began in space group P-1 with 15 atoms in the primitive cell, and ended within 0.03 Å of the higher symmetry of space group C2/m."]}, "run_times": {"this_property": ["r²SCAN single point with electric field gradients (15 atoms, 210 k-points): 12 s on 16 vCPUs (Intel Xeon)."]}}